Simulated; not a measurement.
{"formula": "FePd5", "space_group": "Cmmm", "property": "magnetic ground state among collinear orders", "method": {"name": "r²SCAN", "program": "dft", "known_error": "On metals of V to Ni other than oxides and halides in our tests, it told rightly whether a magnet has a net moment or is an antiferromagnet in 82 of 96, made strong magnets' net moments 14% too large on average, and gave moments to 13 of 22 that have no magnetic order. Its competing phases and elements may have used one too. Put on one zero, their energies agreed within 0.13 meV per atom in nine of ten, but about one magnetic run in fifty ended in another state."}, "notes": ["The moments are spins alone, and a site's is that within a sphere whose radius is about 0.4 of its atom's shortest bond.", "A label such as Pd1 counts that element's sites, in the structure's order.", "Moments that are too large can reverse the polarisation's sign, as they do in iron.", "In our tests r²SCAN made most magnetic metals' net moments too large, a few by over half. A weak moment can be several times too large, and even a large one may not be real."], "caution": "Some of these results are doubtful; see the notes after them.", "values": {"magnetic_order": "ferromagnetic", "kind_of_order_is_decided_in_this_method": true, "net_moment_μB_per_formula_unit": 5.26, "magnetisation_T": 0.7, "site_moments_μB": {"Fe": 3.59, "Pd1": 0.38, "Pd2": 0.35, "Pd3": 0.39}, "spin_polarisation_at_fermi_level_percent": -66, "list_of_orders": [{"order": "parallel spins", "energy_meV_per_magnetic_atom": 0}, {"order": "spins opposed in none of the Fe–Fe pairs at 3.87 Å, none at 3.91 Å and half at 6.09 Å", "energy_meV_per_magnetic_atom": 29}, {"order": "spins opposed in none of the Fe–Fe pairs at 3.87 Å, none at 3.91 Å and all at 6.09 Å", "energy_meV_per_magnetic_atom": 65}, {"order": "spins opposed in none of the Fe–Fe pairs at 3.87 Å, all at 3.91 Å and none at 6.09 Å", "energy_meV_per_magnetic_atom": 95}, {"order": "spins opposed in all of the Fe–Fe pairs at 3.87 Å, none at 3.91 Å and half at 6.09 Å", "energy_meV_per_magnetic_atom": 116}]}, "structure": {"cell": {"a": 3.876, "b": 11.509, "c": 3.921}, "sites": [["Fe", "2a", 0, 0, 0], ["Pd", "2c", 0.5, 0, 0.5], ["Pd", "4i", 0, 0.3386, 0], ["Pd", "4j", 0, 0.1636, 0.5]], "relaxed_in": "r²SCAN", "starting_structure": "a calculated one from the Alexandria database"}, "ground_state": {"method": "r²SCAN", "program": "dft", "energy_above_hull_meV_per_atom": 0}, "notes_on_the_results": {"notes": ["By their coarse meshes of k-points, the list's energies can be several meV off.", "The polarisation is averaged over about 0.1 eV, and is negative since it favours the minority spin.", "This is the lowest state found from nine collinear starts. The list's distances and energies, per Fe, are from rougher runs with fewer k-points, on the structure relaxed from parallel spins. With the two compared states relaxed and with the full k-points, the best other state of short period lies 72 meV per Fe higher. An order that turns over less often, as with two layers up and two down, lies closer to parallel spins, at +35 meV per Fe with the full k-points, but isn't counted as the best other state. The list leaves out further states, from +107 up."]}}